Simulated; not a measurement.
{"material": "amorphous SiO₂/largely crystalline HfO₂ with an oxide layer of W, at 10.9×10¹⁴ cations/cm²", "family": "thinner and thicker dipole layers between amorphous silica and largely crystalline hafnia", "design": {"dopant": "W", "codopant": null, "share": 50, "cations": 12}, "added_cations_1e14_per_cm2": {"W": 10.88}, "method": "Learned potentials made this structure. NEP89 quenched the two films, and PET-MAD relaxed them, and then, with every mass set to 25 u, melted the middle of the stack at 5000 K, held it at 3200 K for 4.5 ps, cooled it to 1400 K in 9 ps and then to 100 K, and relaxed it. r²SCAN at 500 eV (PAW, Γ point, dipole correction) then relaxed it for up to 12 steps, towards 0.12 eV/Å. Atoms tagged 0 stayed where the potentials put them, and those tagged 2 moved as one body. The undoped stacks' and crystalline oxides' values were calculated beforehand in the DFT code, with the same PAW files. A threshold shift is the vacuum step of a blank, which is the same stack with a layer of HfO₂, less this stack's. Each film's order is measured by the strongest Bragg peak of its outermost 12 cations, which is 1 in a perfect crystal. With only that many atoms, even a glass has a sizeable peak by chance. They are mostly atoms that are held during the melt, so either film can be less ordered nearer the layer. A cell counts only if a chain of bonds to oxygen joins the silica to the hafnia. By our own rule, a bond is within 1.25 times the sum of two covalent radii, or 3.1 Å for Ag, Cd, Hg, Tl, Pb, Bi and Po. This test wasn't applied to the blank's cells, or to those of the check against measurements. The blank's layer has as many cations as this one. What HSE06 adds to the blank is taken from a blank with eight.", "check_against_measurements": "At this dose the method failed its check. With La, Al and Y, mean shifts from the blank were 0.37 V off, where predicting no shift gives 0.29, though the three came out in the measured order. From the stack with no layer, which wasn't the check's zero, they were 0.20 V off. The measured values were interpolated or scaled from other doses, and the other elements and quantities are unchecked at this one. No measured shift was compared for W.", "limits": "There is no silicon channel, gate metal or fixed charge, and the layer was put at the interface by hand. The potentials have no explicit long-range electrostatics. PET-MAD's energies favour large dipoles more than r²SCAN's do, so it probably exaggerates differences between layers. The slab's free faces can set its gap. The melt's height is fixed by an assumed volume for each oxide, which the added thickness mostly repeats.", "zero_of_the_shifts": "The blank only adds HfO₂ to HfO₂, which should shift nothing, yet its vacuum step lies 0.41 ± 0.05 V from that of the stack with no layer, for an unknown cause. So the zero of these shifts is unsure by about that much, and those from the blank were mostly more negative than the measured ones. This layer's mean shift is negative from the blank and positive from the stack with no layer, so the calculation doesn't show which way it moves a threshold.", "threshold_shift_of_all_cells_V": {"mean": -0.392, "standard_error": 0.086, "cells": 108, "mean_from_the_stack_with_no_layer": 0.01}, "r2SCAN": {"vacuum_step_hafnia_less_silica_eV": -0.763, "slab_gap_eV": 2.288, "highest_filled_state_shares": {"Si": 0.0, "O": 0.95, "Hf": 0.05, "W": 0.0}, "lowest_empty_state_shares": {"Si": 0.01, "O": 0.39, "Hf": 0.0, "W": 0.61}, "threshold_shift_V": -0.74, "largest_force_left_eV_per_angstrom": 0.146, "dopants": {"W": {"effective_coordination_number": 4.41, "oxygen_bond_angstrom": 1.825, "share_of_its_oxygens_on_Si": 0.14, "share_of_its_oxygens_on_Hf": 0.21}}, "strongest_Bragg_peak_of_the_outermost": {"Hf": 1.0, "Si": 0.58}, "fewest_bonds_to_cut_to_part_the_films": 5, "Si_O_Si_bridges": 45, "oxygens_on_one_Si": 6, "O_O_bonds": 0}, "structure_from_the_learned_potentials": {"cell_angstrom": [10.5, 10.5, 33.0], "elements": "Si O O Si O O Si O O O O O O O O O O O Si Si O Si O O O O Si Si O O Si O O Si Si O Si O Si Si O O O O Si Si O O O O O O O Si Si O O O Si Si Si O O Si O O O Si O O O Si O O O O Hf O O O O Hf O O O O Hf O O O O O O Hf O Hf O O Hf O O O O Hf Hf Hf Hf Hf O Hf Hf Hf Hf O Hf Hf Hf O Hf O O O O Hf O Hf O O O O O O O O O O Hf O O Hf O Hf O O O O O O W O W W O O W O O O O O O O O W O W O O W O O W O O O O W O W O O O O O W O O O O O O W", "tags": "001001101000110110010000100110111011001001111000011011011100100101110101111211211112112222121222212212221121211121221122111221112212122211222112111111111111111111111111111111111111111111111111", "positions_angstrom": [[9.808, 4.388, 6.178], [6.827, 3.411, 7.972], [9.48, 7.21, 12.344], [0.954, 9.727, 6.625], [6.502, 7.398, 5.629], [4.995, 6.976, 10.02], [3.013, 4.518, 9.374], [2.878, 5.903, 8.534], [8.468, 7.597, 9.97], [0.759, 0.532, 5.64], [5.803, 4.938, 6.181], [9.678, 7.114, 7.633], [6.002, 2.17, 16.392], [3.786, 1.481, 11.771], [9.866, 4.404, 7.792], [2.942, 8.276, 9.392], [9.082, 1.334, 12.234], [4.779, 7.23, 7.466], [6.358, 0.833, 6.613], [7.909, 0.578, 13.106], [8.28, 4.0, 5.784], [10.03, 7.358, 6.07], [0.396, 3.266, 5.685], [7.738, 0.859, 7.512], [6.237, 4.708, 10.17], [0.888, 8.255, 5.944], [6.811, 3.658, 6.375], [9.802, 7.112, 10.759], [2.405, 9.791, 11.398], [4.859, 0.7, 7.329], [10.422, 4.257, 9.34], [2.357, 7.235, 11.919], [5.391, 3.324, 12.726], [3.263, 0.778, 7.764], [5.833, 3.434, 9.259], [3.632, 4.933, 10.862], [3.914, 7.117, 8.809], [10.159, 9.804, 7.647], [5.355, 1.958, 11.84], [6.037, 6.415, 6.824], [4.265, 3.652, 8.79], [1.503, 6.162, 17.171], [5.878, 2.177, 10.29], [1.535, 3.89, 9.36], [5.155, 5.646, 10.902], [0.844, 1.93, 6.49], [7.196, 6.24, 7.983], [6.655, 10.052, 5.632], [10.175, 5.834, 5.503], [1.045, 1.422, 11.052], [10.18, 5.652, 10.162], [2.39, 1.992, 7.053], [0.496, 8.159, 10.422], [2.566, 0.827, 10.9], [7.415, 8.677, 6.026], [8.178, 9.461, 13.079], [9.692, 3.099, 10.22], [3.086, 0.908, 9.362], [9.21, 0.554, 8.159], [8.287, 7.394, 8.401], [9.92, 1.608, 10.852], [6.299, 2.237, 5.768], [8.869, 8.301, 5.382], [2.059, 8.373, 10.75], [10.222, 1.77, 7.69], [7.936, 1.031, 14.696], [6.425, 0.921, 12.506], [5.182, 4.731, 13.506], [7.6, 8.695, 7.669], [9.236, 0.566, 9.777], [2.43, 9.941, 7.293], [8.791, 8.044, 13.584], [6.258, 0.188, 23.976], [3.585, 5.148, 13.737], [6.186, 5.442, 23.85], [6.258, 8.996, 27.607], [6.071, 4.298, 22.002], [2.711, 7.95, 23.794], [2.76, 8.999, 27.609], [9.767, 0.219, 23.967], [9.757, 5.441, 23.945], [9.715, 9.392, 22.296], [7.069, 5.054, 17.193], [4.504, 6.593, 25.604], [6.993, 7.092, 19.157], [6.29, 7.941, 23.788], [4.502, 2.596, 27.18], [9.756, 6.557, 27.565], [1.006, 9.318, 25.795], [2.756, 3.744, 27.618], [7.995, 5.217, 22.012], [6.254, 1.303, 27.551], [4.102, 9.608, 17.826], [2.756, 10.433, 26.075], [0.998, 1.348, 25.596], [6.258, 10.434, 26.078], [4.502, 1.343, 25.595], [0.99, 5.52, 22.035], [9.757, 10.438, 26.081], [9.758, 9.001, 27.613], [9.594, 2.719, 23.316], [4.507, 9.316, 25.789], [8.007, 1.347, 25.599], [4.508, 7.85, 27.185], [0.96, 1.612, 23.385], [7.924, 1.552, 23.516], [1.004, 2.596, 27.185], [2.73, 4.263, 22.247], [6.251, 3.744, 27.608], [0.961, 6.867, 23.54], [7.974, 6.761, 23.47], [9.851, 4.347, 22.135], [8.009, 7.85, 27.186], [9.712, 7.962, 23.784], [6.254, 5.184, 26.084], [2.755, 5.185, 26.091], [4.507, 6.909, 23.503], [10.259, 1.367, 19.239], [1.007, 7.852, 27.19], [9.754, 1.305, 27.556], [6.313, 2.805, 23.559], [2.88, 0.225, 23.793], [5.627, 7.208, 16.807], [9.756, 5.187, 26.092], [8.009, 6.596, 25.603], [2.609, 9.357, 22.297], [0.953, 8.249, 22.006], [8.014, 8.173, 21.975], [8.007, 4.07, 25.798], [8.01, 9.318, 25.793], [2.746, 5.427, 23.949], [2.756, 6.557, 27.562], [8.08, 0.241, 22.048], [2.752, 1.302, 27.546], [1.005, 4.071, 25.803], [6.259, 6.554, 27.556], [6.345, 9.387, 22.292], [0.834, 3.478, 17.845], [4.502, 4.067, 25.793], [8.004, 2.598, 27.185], [9.754, 3.747, 27.618], [4.548, 1.695, 23.414], [2.685, 2.741, 23.66], [1.002, 6.598, 25.608], [1.091, 6.286, 14.512], [9.817, 4.018, 20.087], [7.096, 2.514, 21.118], [4.602, 9.146, 14.98], [7.8, 5.562, 15.442], [5.976, 4.706, 19.837], [2.463, 5.914, 18.728], [5.248, 8.949, 16.546], [9.119, 0.167, 17.185], [9.272, 6.273, 16.232], [4.258, 2.797, 16.51], [9.664, 9.411, 20.047], [9.941, 8.321, 14.715], [3.17, 9.903, 20.345], [8.549, 4.344, 14.54], [1.744, 7.152, 19.63], [1.849, 8.515, 15.902], [4.5, 8.492, 22.107], [5.58, 5.897, 12.418], [0.496, 7.498, 16.086], [5.211, 0.66, 21.774], [6.39, 1.133, 20.108], [4.175, 6.512, 18.806], [0.948, 0.221, 21.997], [10.211, 10.055, 18.52], [1.139, 4.582, 12.366], [4.792, 1.423, 19.25], [6.02, 5.881, 18.485], [4.018, 4.307, 17.427], [8.694, 2.747, 16.681], [10.291, 8.393, 17.554], [6.695, 9.971, 16.634], [2.04, 5.82, 13.091], [6.597, 9.864, 20.162], [3.176, 0.426, 18.92], [2.247, 1.815, 19.625], [5.968, 4.957, 14.861], [7.674, 7.073, 14.28], [1.502, 10.205, 18.273], [1.054, 2.989, 21.72], [0.667, 2.976, 19.462], [3.217, 1.496, 17.159], [4.382, 3.099, 21.884], [2.214, 4.466, 19.854], [7.296, 1.412, 18.548], [3.684, 2.967, 14.915], [4.404, 5.608, 21.941], [7.732, 1.365, 16.553]]}, "structure_after_r2SCAN": {"cell_angstrom": [10.5, 10.5, 33.0], "elements": "Si O O Si O O Si O O O O O O O O O O O Si Si O Si O O O O Si Si O O Si O O Si Si O Si O Si Si O O O O Si Si O O O O O O O Si Si O O O Si Si Si O O Si O O O Si O O O Si O O O O Hf O O O O Hf O O O O Hf O O O O O O Hf O Hf O O Hf O O O O Hf Hf Hf Hf Hf O Hf Hf Hf Hf O Hf Hf Hf O Hf O O O O Hf O Hf O O O O O O O O O O Hf O O Hf O Hf O O O O O O W O W W O O W O O O O O O O O W O W O O W O O W O O O O W O W O O O O O W O O O O O O W", "tags": "001001101000110110010000100110111011001001111000011011011100100101110101111211211112112222121222212212221121211121221122111221112212122211222112111111111111111111111111111111111111111111111111", "positions_angstrom": [[9.808, 4.388, 6.178], [6.827, 3.411, 7.972], [9.57, 7.139, 12.277], [0.954, 9.727, 6.625], [6.502, 7.398, 5.629], [4.995, 6.958, 10.015], [3.015, 4.513, 9.359], [2.878, 5.903, 8.534], [8.483, 7.578, 9.965], [0.759, 0.532, 5.64], [5.803, 4.938, 6.181], [9.678, 7.114, 7.633], [6.218, 2.084, 16.346], [3.843, 1.437, 11.752], [9.866, 4.404, 7.792], [2.966, 8.298, 9.358], [9.145, 1.296, 12.19], [4.779, 7.23, 7.466], [6.358, 0.833, 6.613], [7.978, 0.488, 12.997], [8.28, 4.0, 5.784], [10.03, 7.358, 6.07], [0.396, 3.266, 5.685], [7.738, 0.859, 7.512], [6.241, 4.681, 10.148], [0.888, 8.255, 5.944], [6.811, 3.658, 6.375], [9.853, 7.106, 10.698], [2.428, 9.763, 11.394], [4.859, 0.7, 7.329], [10.448, 4.243, 9.322], [2.361, 7.148, 11.785], [5.541, 3.28, 12.588], [3.263, 0.778, 7.764], [5.833, 3.41, 9.246], [3.638, 4.924, 10.864], [3.914, 7.117, 8.809], [10.159, 9.804, 7.647], [5.424, 1.883, 11.773], [6.037, 6.415, 6.824], [4.265, 3.652, 8.79], [1.777, 5.964, 16.874], [5.899, 2.114, 10.212], [1.554, 3.864, 9.31], [5.184, 5.631, 10.889], [0.844, 1.93, 6.49], [7.196, 6.24, 7.983], [6.655, 10.052, 5.632], [10.175, 5.834, 5.503], [1.09, 1.407, 11.02], [10.248, 5.653, 10.113], [2.39, 1.992, 7.053], [0.511, 8.186, 10.34], [2.605, 0.798, 10.897], [7.415, 8.677, 6.026], [8.27, 9.379, 12.992], [9.725, 3.088, 10.202], [3.113, 0.892, 9.359], [9.21, 0.554, 8.159], [8.287, 7.394, 8.401], [9.971, 1.598, 10.823], [6.299, 2.237, 5.768], [8.869, 8.301, 5.382], [2.07, 8.365, 10.708], [10.222, 1.77, 7.69], [8.029, 0.972, 14.554], [6.488, 0.818, 12.403], [5.279, 4.635, 13.445], [7.6, 8.695, 7.669], [9.259, 0.555, 9.768], [2.43, 9.941, 7.293], [8.883, 7.964, 13.51], [6.297, -0.212, 23.534], [3.663, 4.976, 13.649], [6.174, 5.068, 23.441], [6.232, 8.618, 27.166], [6.081, 3.909, 21.679], [2.677, 7.583, 23.36], [2.733, 8.621, 27.168], [9.663, -0.137, 23.481], [9.74, 5.068, 23.498], [9.704, 9.027, 21.867], [7.372, 4.742, 17.032], [4.478, 6.216, 25.163], [7.341, 6.662, 19.152], [6.253, 7.541, 23.376], [4.476, 2.218, 26.74], [9.73, 6.179, 27.124], [0.98, 8.94, 25.354], [2.73, 3.366, 27.177], [7.986, 4.88, 21.602], [6.228, 0.925, 27.11], [4.259, 9.217, 17.551], [2.73, 10.055, 25.634], [0.972, 0.97, 25.154], [6.232, 10.056, 25.637], [4.476, 0.965, 25.154], [0.966, 5.147, 21.611], [9.731, 10.06, 25.64], [9.732, 8.623, 27.172], [9.583, 2.36, 22.872], [4.481, 8.938, 25.348], [7.98, 0.969, 25.158], [4.482, 7.472, 26.744], [0.924, 1.27, 22.954], [7.871, 1.224, 23.039], [0.978, 2.218, 26.744], [2.735, 3.902, 21.816], [6.225, 3.366, 27.167], [0.933, 6.494, 23.106], [7.974, 6.395, 23.059], [9.828, 3.986, 21.676], [7.983, 7.472, 26.745], [9.702, 7.6, 23.37], [6.228, 4.806, 25.643], [2.729, 4.807, 25.65], [4.464, 6.525, 23.079], [10.444, 1.138, 18.845], [0.981, 7.474, 26.749], [9.728, 0.927, 27.115], [6.241, 2.438, 23.272], [2.89, -0.154, 23.351], [6.204, 6.988, 16.681], [9.73, 4.809, 25.651], [7.983, 6.218, 25.162], [2.57, 8.982, 21.872], [0.906, 7.881, 21.566], [8.001, 7.846, 21.599], [7.981, 3.692, 25.357], [7.984, 8.941, 25.352], [2.737, 5.064, 23.508], [2.73, 6.179, 27.12], [8.008, -0.065, 21.453], [2.726, 0.924, 27.105], [0.979, 3.693, 25.362], [6.233, 6.176, 27.115], [6.29, 8.958, 21.902], [1.052, 3.256, 17.424], [4.476, 3.689, 25.352], [7.978, 2.22, 26.744], [9.728, 3.369, 27.176], [4.507, 1.333, 23.022], [2.646, 2.375, 23.232], [0.976, 6.22, 25.166], [1.196, 6.104, 14.24], [9.936, 3.782, 19.597], [7.244, 2.178, 20.968], [4.822, 8.597, 14.772], [7.954, 5.424, 15.294], [6.104, 4.293, 19.52], [2.755, 5.614, 18.386], [5.502, 8.631, 16.337], [9.297, -0.12, 16.815], [9.492, 6.053, 15.997], [4.421, 2.536, 16.276], [9.743, 9.205, 19.676], [10.074, 8.211, 14.594], [3.264, 9.686, 20.03], [8.608, 4.234, 14.285], [2.14, 6.874, 19.34], [2.021, 8.341, 15.61], [4.47, 8.1, 21.674], [5.629, 5.86, 12.396], [0.696, 7.303, 15.84], [5.302, 0.33, 21.391], [6.633, 0.684, 19.922], [4.49, 6.212, 18.426], [0.943, -0.137, 21.599], [10.393, 9.831, 18.179], [1.266, 4.37, 12.15], [5.029, 1.063, 18.925], [6.342, 5.589, 18.319], [3.955, 3.992, 17.189], [8.92, 2.538, 16.581], [10.508, 8.097, 17.35], [6.777, 9.86, 16.328], [2.17, 5.621, 12.85], [6.559, 9.411, 19.754], [3.405, 0.181, 18.593], [2.451, 1.595, 19.184], [6.061, 4.843, 14.796], [7.776, 6.989, 14.196], [1.676, 9.962, 17.93], [1.053, 2.63, 21.26], [0.828, 2.763, 19.04], [3.448, 1.118, 16.757], [4.391, 2.725, 21.498], [2.344, 4.184, 19.52], [7.56, 1.051, 18.389], [4.003, 2.711, 14.634], [4.408, 5.233, 21.516], [7.911, 1.196, 16.412]]}, "notes_on_the_results": {"note": "This is one small cell. Its step scatters from cell to cell by 0.6 to 1.2 V, depending on the layer, so only the mean of many is a prediction. A state's shares are as the DFT code divides it among the atoms, and another division would give other shares. In 25 of the 108 cells in the mean, cutting 3 bonds or fewer would part the two films. The other 83 have a mean shift of −0.36 ± 0.10 V."}, "run_times": ["melt and quench of 2 cells with the learned potential PET-MAD, 64 runs (192 atoms): 2,823 to 6,207 s each on 4 vCPUs (AMD EPYC, Intel Xeon).", "r²SCAN relaxation, 128 runs (192 atoms): 179 to 1,510 s each on 16 vCPUs (AMD EPYC, Intel Xeon).", "HSE06 single point, 4 runs (192 atoms): 663 to 1,367 s each on 16 vCPUs (AMD EPYC, Intel Xeon)."]}